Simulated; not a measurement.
{"formula": "Sr2ScGaS5", "space_group": "Cmc2_1", "property": "lattice thermal conductivity", "of": {"temperature_K": 300}, "method": {"name": "the phonons' Boltzmann equation with three-phonon, four-phonon and isotope scattering, and wave-like tunnelling between branches, on forces from r²SCAN", "program": "The DFT code, phono3py 4.13 and FourPhonon 1.3, with our own scripts for the force constants", "known_error": "In our test of r²SCAN near 300 K on 44 crystals that are bonded in three dimensions, it lay typically 13% above single crystals' measured values and 50% above polycrystals', and one in ten was off by a factor of 2."}, "notes": ["The crystal is taken as perfectly ordered, and any mixing of its elements on one kind of site, as in a solid solution, would usually lower the conductivity, and greatly if their masses differ widely.", "The conductivity is a mean over directions, for the perfect lattice as it is at 0 K, whether or not that survives to this temperature.", "The force constants were fitted to the forces in 78 randomly displaced supercells, with Born charges found by perturbation theory with r²SCAN.", "The strongest bonds set the cubic forces' share, which says little of a loosely held atom.", "The carriers' medians are weighted by the heat that each mode carries, and that of the free path needn't be the product of the other two. These medians follow whichever modes still carry the heat, so more scattering can raise them.", "The carriers' speed along a direction is only its part that way, and the figures that name no direction are of the mean.", "Branches are counted from the lowest at each wavevector.", "The phonons' mesh has 390 wavevectors, and a listed mode's share of the heat is that of all its equivalent wavevectors together. The modes nearest Γ also stand for the longer waves that the mesh misses, so their shares, and those of the lowest frequencies, depend on the mesh.", "Tunnelling between branches is in the conductivity, and is left out of the shares of the heat and of the medians.", "An element's sites are numbered in the order in which the structure lists them.", "Wavevectors q are in the reciprocal axes of the conventional cell.", "The remaining notes are on the crystal's structure and ground state.", "The gap in r²SCAN is typically 20 to 30% too narrow, by our tests."], "values": {"conductivity_W_per_m_K": 2.6, "conductivity_by_axis_W_per_m_K": {"a": 4.5, "b": 1.4, "c": 1.8}, "isotopically_pure_conductivity_W_per_m_K": 2.6, "conductivity_in_100_nm_grains_W_per_m_K": 1.9, "conductivity_by_axis_within_one_100_nm_grain_W_per_m_K": {"a": 3.6, "b": 0.91, "c": 1.2}, "frequency_below_which_heat_is_carried_in_100_nm_grains_cm-1": {"50%": 67, "90%": 182}, "percent_of_heat_by_the_lowest_three_branches_in_100_nm_grains": 43, "lattice_thermal_diffusivity_mm2_per_s": 1.5, "isochoric_heat_capacity_MJ_per_m3_K": 1.66, "heat_carriers": {"median_free_path_nm": 22, "median_speed_km_per_s": 2.5, "median_lifetime_ps": 9.0, "percent_of_heat_capacity_that_carries_half_the_heat": 1.0}, "heat_carriers_along_the_best_direction": {"median_speed_km_per_s": 1.8, "median_lifetime_ps": 5.7, "percent_of_heat_capacity_that_carries_half_the_heat": 1.8}, "heat_carriers_along_the_worst_direction": {"median_speed_km_per_s": 2.1, "median_lifetime_ps": 17, "percent_of_heat_capacity_that_carries_half_the_heat": 0.14}, "frequency_below_which_heat_is_carried_cm-1": {"50%": 47, "90%": 147}, "percent_of_heat_by_frequency_cm-1": {"0 to 25": 15, "25 to 50": 37, "50 to 75": 15, "75 to 100": 11, "100 to 125": 8, "125 to 150": 4, "150 to 175": 2, "175 to 200": 2, "200 to 225": 2, "over 225": 4}, "percent_of_heat_by_branch": {"1": 18, "2": 18, "3": 21, "4": 5, "5": 4, "6": 3, "7 to 54": 32}, "modes_that_carry_the_most_heat": [{"branch": 3, "at": "q = (1/13, 0, 0)", "equivalent_wavevectors": 2, "frequency_cm-1": 38, "speed_km_per_s": 5.6, "lifetime_ps": 31, "percent_of_heat": 4.3}, {"branch": 3, "at": "q = (0, 0, 1/5)", "equivalent_wavevectors": 2, "frequency_cm-1": 24, "speed_km_per_s": 4.4, "lifetime_ps": 44, "percent_of_heat": 2.9}, {"branch": 3, "at": "q = (1/13, 1/3, 0)", "equivalent_wavevectors": 4, "frequency_cm-1": 47, "speed_km_per_s": 5.0, "lifetime_ps": 15, "percent_of_heat": 2.7}, {"branch": 2, "at": "q = (1/13, 0, 1/5)", "equivalent_wavevectors": 4, "frequency_cm-1": 25, "speed_km_per_s": 2.8, "lifetime_ps": 48, "percent_of_heat": 2.7}, {"branch": 2, "at": "q = (1/13, 1/3, 1/5)", "equivalent_wavevectors": 8, "frequency_cm-1": 32, "speed_km_per_s": 2.8, "lifetime_ps": 27, "percent_of_heat": 2.7}, {"branch": 3, "at": "q = (0, 1/3, 1/5)", "equivalent_wavevectors": 4, "frequency_cm-1": 39, "speed_km_per_s": 4.2, "lifetime_ps": 18, "percent_of_heat": 2.2}, {"branch": 3, "at": "q = (1/13, 0, 1/5)", "equivalent_wavevectors": 4, "frequency_cm-1": 46, "speed_km_per_s": 5.2, "lifetime_ps": 11, "percent_of_heat": 2.0}, {"branch": 2, "at": "q = (0, 1/3, 0)", "equivalent_wavevectors": 2, "frequency_cm-1": 19, "speed_km_per_s": 3.0, "lifetime_ps": 50, "percent_of_heat": 1.9}], "heat_capacity_weighted_anharmonic_linewidth_percent_of_frequency": 1.7, "cubic_forces_at_classical_thermal_displacements_percent_of_harmonic": 20, "four_phonon_percent_of_heat_carrying_phonons_scattering": 8, "tunnelling_percent_of_conductivity": 7}, "structure": {"cell": {"a": 3.861, "b": 17.436, "c": 12.265}, "sites": [["Sr", "4a", 0, 0.1177, 0], ["Sr", "4a", 0, 0.1299, 0.3634], ["Sc", "4a", 0, 0.2101, 0.6566], ["Ga", "4a", 0, 0.4404, 0.2476], ["S", "4a", 0, 0.0502, 0.6421], ["S", "4a", 0, 0.2919, 0.0191], ["S", "4a", 0, 0.3131, 0.3046], ["S", "4a", 0, 0.3509, 0.678], ["S", "4a", 0, 0.4989, 0.9062]], "relaxed_in": "r²SCAN", "starting_structure": "a calculated one from the Alexandria database"}, "ground_state": {"method": "r²SCAN", "program": "dft", "energy_above_hull_meV_per_atom": 13, "magnetic_order": "none"}, "notes_on_the_results": {"notes": ["The conductivity would be 9% higher without four-phonon scattering, and 2% lower in the relaxation-time approximation.", "Our own correction for the longest sound waves, which phono3py's mesh samples poorly, gives 13% of the conductivity.", "The grains' walls are taken to scatter every phonon. The conductivity in grains includes 0.18 W/(m K) of tunnelling, which was calculated again with the walls' scattering added to the modes' widths. The values by axis within one grain include tunnelling.", "Tunnelling isn't calculated again for the mean values without four-phonon scattering and with one isotope of each element, but is held at 0.17 W/(m K).", "By the fitted force constants, the lowest optical mode at Γ is 57 cm⁻¹, with 41% of its kinetic energy on Sr (24% on Sr1 and 17% on Sr2), 35% on S (13% on S1) and 15% on Ga; and the lowest mode of the waves that double the cell, at q = (0, 0, 1/2), is 36 cm⁻¹, moving the atoms mostly along b, with 43% of its kinetic energy on Sr (22% on Sr2 and 21% on Sr1), 33% on S and 14% on Ga. Under 40 cm⁻¹ the fit can be off by tens of cm⁻¹, and can hide a weak instability. A mode can be low because its atoms are heavy, so these shares needn't show which atom is held most loosely.", "A separate calculation of its harmonic spectrum, by frozen waves, found no imaginary mode at its own wavevectors."]}, "run_times": {"this_property": ["Drawing of randomly displaced supercells: 2 s on 4 vCPUs (AMD EPYC).", "r²SCAN single point, 82 runs: from 8 s (72 atoms, 6 k-points) to 69 s (90 atoms, 2×2×2 k-mesh) on 16 vCPUs, summing to 31 min.", "r²SCAN DFPT permittivity and Born charges with their ground state (18 atoms, 40 k-points, further k-points of its own for the field's response): 45 s on 16 vCPUs (AMD EPYC).", "phono3py and FourPhonon, phonon Boltzmann transport with three-phonon scattering and randomly sampled four-phonon processes, after a fit of force constants to given forces (18 atoms, 390 three-phonon q-points): 3.7 min on 16 vCPUs (Intel Xeon).", "Together these used 9.4 vCPU-hours."]}}